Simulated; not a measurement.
{"formula": "LiZnN", "space_group": "F-43m", "property": "an insulator's quasiparticle gap, as photoemission measures it", "method": {"name": "G₀W₀, starting from the crystal as relaxed in r²SCAN", "program": "dft", "settings": {"start": "PBE"}, "as_run": ["G₀W₀ from PBE, by the DFT code, on the structure that r²SCAN relaxed in the DFT code, with the screening's full dependence on frequency and without spin–orbit coupling or phonons. G₀W₀'s gap includes the effect of the self-energy's off-diagonal terms."], "by_quantity": ["band gap, least direct gap: G₀W₀ from PBE"], "in_general": "One step of many-body perturbation theory corrects a starting functional's band edges for screened exchange and correlation. Excitons, phonons and spin–orbit coupling, which usually lower absorption edges, are left out. Started from r²SCAN it averaged 0.1 eV above 24 simple solids' measured gaps, and started from HSE06 0.3, scattering by 0.2. Those tests extrapolated the basis, where this calculation takes the DFT code's correction for it, and their errors needn't hold where compact d or f levels form a band edge. None of these tests had the self-energy's off-diagonal terms. The DFT code calculates the quasiparticle levels. Our own scripts extrapolate them in k-points, apply the DFT code's correction for the incomplete basis and the effect of its off-diagonal terms, interpolate the corrections onto the crystal's denser bands, and for heavy atoms may estimate spin–orbit coupling from its effect in r²SCAN.", "caveats": ["One step of GW depends on its start. From PBE it usually leaves gaps too narrow, most with shallow filled d levels, or where it more than doubles PBE's gap."]}, "caution": "Some of these results are doubtful; see the notes after them.", "values": {"band_gap_by_G₀W₀_from_PBE_in_eV": 1.91, "least_direct_gap_by_G₀W₀_from_PBE_in_eV": 1.91, "excess_of_the_least_direct_gap_over_the_band_gap_by_G₀W₀_from_PBE_in_eV": 0}, "structure": {"cell": {"a": 4.863}, "sites": [["Li", "4a", 0, 0, 0], ["Zn", "4b", 0.5, 0.5, 0.5], ["N", "4c", 0.25, 0.25, 0.25]], "relaxed_in": "r²SCAN", "starting_structure": "a measured one from the Crystallography Open Database"}, "notes_on_the_results": {"notes": ["G₀W₀ from PBE, by the DFT code, on the structure that r²SCAN relaxed in the DFT code, with the screening's full dependence on frequency and without spin–orbit coupling or phonons. G₀W₀'s gap includes the effect of the self-energy's off-diagonal terms.", "Band gap by G₀W₀: 1.91 eV, direct, at Γ.", "In PBE, G₀W₀'s two edge states lie 0.69 eV apart. With bare exact exchange in place of PBE's exchange and correlation they would lie 8.2 eV apart, so screening and the bands' mixing together take back 6.3 eV. The quasiparticles' weights Z are 0.73 at the top and 0.78 at the bottom.", "Convergence: 1000 k-points, with the screening and the empty bands cut off at 100 eV, give an unconverged 1.55 eV between the two states that form the edges once the basis is corrected, but before the bands mix. Extrapolating the mesh, from 512 and 1000 points, changes that by +0.05 eV. The DFT code's own correction for the incomplete basis, taken from two further runs on that finer mesh, one without it and one with it and with the program's own choice of bands and screening cutoff, changes it by +0.36 eV. The self-energy's off-diagonal terms, which let the bands mix, are from one more run on that mesh, and change the gap by −0.05 eV. The numerical error is about ±0.25 eV, mostly from the basis. That error's share from the basis isn't measured for this crystal, but is taken as 40% of the correction, and at least 0.25 eV. That of the mixing isn't estimated, and is left out.", "Where PBE mixes Zn's filled 3d levels into the valence top, the off-diagonal terms can undo part of that and raise the top, though no second code has checked by how much. The weights Z, the gaps between the same states and any remark on the bands' order are for the states before they mix. The compact d levels of Zn converge very slowly with the basis in GW, so where they form a band edge, the gap rests on the DFT code's correction for that basis, and may be off by a few tenths of an eV. But its accuracy isn't established for Zn, where the error may be larger. Spin–orbit coupling changes r²SCAN's gap by under 0.02 eV.", "The self-energy's off-diagonal terms, which G₀W₀ usually leaves out, are included here. They change its band gap by −0.05 eV, and that figure may be off by an amount that isn't measured for this crystal."], "on_the_method": {"caveats": ["Where PBE mixes Zn's filled 3d levels into the valence top, the off-diagonal terms can undo part of that and raise the top, though no second code has checked by how much. The weights Z, the gaps between the same states and any remark on the bands' order are for the states before they mix. The compact d levels of Zn converge very slowly with the basis in GW, so where they form a band edge, the gap rests on the DFT code's correction for that basis, and may be off by a few tenths of an eV. But its accuracy isn't established for Zn, where the error may be larger.", "The self-energy's off-diagonal terms, which G₀W₀ usually leaves out, are included here. They change its band gap by −0.05 eV, and that figure may be off by an amount that isn't measured for this crystal.", "The numerical error is about ±0.25 eV, mostly from the basis. That error's share from the basis isn't measured for this crystal, but is taken as 40% of the correction, and at least 0.25 eV. That of the mixing isn't estimated, and is left out."], "uncertainty_of_the_calculation": {"band gap": "0.25 eV"}}}, "run_times": {"this_calculation": ["G₀W₀@PBE quasiparticle energies with their ground state, 3 runs (3 atoms, 75 bands, 100 eV screening cutoff): from 13 s (6×6×6 k-mesh) to 3.0 min (10×10×10 k-mesh) on 4 vCPUs, summing to 4.3 min.", "G₀W₀@PBE quasiparticle energies without the basis correction, with their ground state (3 atoms, 10×10×10 k-mesh, 75 bands, 100 eV screening cutoff): 1.9 min on 4 vCPUs (Intel Xeon).", "G₀W₀@PBE quasiparticle energies with the basis correction, with their ground state (3 atoms, 10×10×10 k-mesh, 59 bands, 100 eV screening cutoff): 2.2 min on 4 vCPUs (Intel Xeon).", "G₀W₀@PBE quasiparticle energies with the basis correction and off-diagonal terms, with their ground state (3 atoms, 10×10×10 k-mesh, 59 bands, 100 eV screening cutoff): 87 s on 4 vCPUs (Intel Xeon).", "r²SCAN single point with band energies (3 atoms, 7×7×7 k-mesh, bands at 65 k-points): 3 s on 4 vCPUs (AMD EPYC).", "r²SCAN+SOC single point with band energies (3 atoms, 7×7×7 k-mesh, with a search for the band edges over many further k-points): 4 s on 4 vCPUs (AMD EPYC).", "Together these used 40 vCPU-minutes."]}}